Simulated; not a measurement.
{"material": "amorphous Y₀.₈Si₀.₂O₁.₆ on InGaSb₂", "family": "amorphous insulators on silicon, germanium and other cubic channels", "design": {"channel": "InGaSb2", "host": "Y", "guest": "Si", "share": 0.2, "nitrogen": 0}, "what": "one cell of amorphous Y₀.₈Si₀.₂O₁.₆", "formula": "Y32O64Si8", "method": "Quenched from the melt with the learned potential PET-MAD, which also gave the vibrations, and relaxed with its cell in r²SCAN (our DFT code). The gap with vibrations is from one snapshot, so its difference from the gap at rest is noisy. A gap is at Γ. It passes over one filled level for every 20 anions, and up to as many empty ones that are spread over fewer than ten atoms. The optical permittivity is from r²SCAN in VASP.", "check_against_measurements": {"summary": "This method failed its check, against internal photoemission from one group on 12 channels and photoemission from seven groups on silicon. Between channels, a change in the insulator's conduction edge over the channel's valence edge was 0.68 eV off (root mean square), where 0.5 was allowed and predicting no change gives 0.70. A change of insulator was 0.69 eV off for electrons, against 0.64, and 0.87 for holes, against 0.92. Without silica, both were about twice as far off as predicting no change. Against internal photoemission, the conduction edges of insulators other than silica lay 0.5 eV too low on silicon, on average, and 0.5 eV too high on germanium. Barriers for holes were 0.7 eV too high on average, and Al₂O₃'s and HfO₂'s on silicon 0.9 to 2.3 eV too high. Nine of the alloy channels weren't compared, SiGe among them. The channel's gap, which the barrier for electrons subtracts, is unchecked, as are the density, the permittivity and the bonds.", "properties": {}}, "caveats": ["By our own rule, a cell is partly crystallised if its cations' strongest Bragg peak is over half a perfect crystal's. Glassy ones have 0.15 to 0.4 of it, and some lie between.", "The hybrid's gaps of these glasses can miss those of real films by about 2 eV either way. Silica's is 9.9 eV against a measured 8.9 (Afanas'ev and Stesmans, 2000)."], "quench_ps": 13.8, "partly_crystallised": false, "density_g_cm3": 4.591, "optical_permittivity_zz": 3.493, "gap_ev": {"r2scan": 4.328, "hse06": 5.32, "dielectric_dependent_pbe0": 6.387, "dielectric_dependent_pbe0_with_vibrations": 6.013}, "cations": {"Si": {"anions_around": 4.0, "median_bond_angstrom": 1.634}, "Y": {"anions_around": 6.406, "median_bond_angstrom": 2.303}}, "largest_force_left_ev_angstrom": 0.051, "structure_from_learned_potential": {"lattice_angstrom": [[11.386, 0.0, 0.0], [0.0, 11.386, 0.0], [0.0, 0.0, 11.386]], "sites_fractional": [["O", 0.4653, 0.7712, 0.8246], ["O", 0.0801, 0.8057, 0.101], ["O", 0.1182, 0.758, 0.3916], ["O", 0.0769, 0.5205, 0.8832], ["O", 0.6918, 0.7904, 0.014], ["O", 0.3688, 0.8027, 0.1361], ["Y", 0.5629, 0.7402, 0.1495], ["Y", 0.9394, 0.1857, 0.7668], ["Y", 0.7408, 0.6639, 0.3973], ["O", 0.5902, 0.0411, 0.9384], ["Y", 0.2907, 0.1185, 0.9409], ["O", 0.225, 0.1285, 0.4437], ["O", 0.5655, 0.272, 0.9604], ["Y", 0.0246, 0.6742, 0.545], ["Y", 0.1118, 0.3412, 0.971], ["O", 0.6138, 0.2004, 0.5776], ["Y", 0.3316, 0.7485, 0.9537], ["Y", 0.4877, 0.5324, 0.3747], ["O", 0.725, 0.5737, 0.7241], ["O", 0.9331, 0.6501, 0.7409], ["Si", 0.612, 0.0598, 0.5728], ["Y", 0.6492, 0.3967, 0.5914], ["Y", 0.9895, 0.7013, 0.9651], ["O", 0.6829, 0.9875, 0.471], ["O", 0.1523, 0.7285, 0.8574], ["O", 0.7023, 0.5084, 0.9854], ["Y", 0.8885, 0.9557, 0.4887], ["O", 0.9667, 0.8941, 0.8944], ["O", 0.7482, 0.7915, 0.7825], ["O", 0.3305, 0.8895, 0.3625], ["Si", 0.8024, 0.6941, 0.6967], ["O", 0.5197, 0.3557, 0.4303], ["O", 0.8225, 0.7378, 0.5627], ["O", 0.4812, 0.6174, 0.0088], ["Y", 0.0504, 0.9871, 0.0482], ["O", 0.7764, 0.3442, 0.4443], ["Si", 0.6925, 0.4779, 0.1242], ["O", 0.6316, 0.5563, 0.4984], ["O", 0.1637, 0.5999, 0.6616], ["Si", 0.5633, 0.1467, 0.0302], ["O", 0.8708, 0.0217, 0.0989], ["O", 0.7886, 0.3786, 0.1706], ["O", 0.0239, 0.2879, 0.1466], ["Y", 0.2765, 0.7068, 0.2956], ["Y", 0.4425, 0.9387, 0.7318], ["Y", 0.1222, 0.1747, 0.2825], ["Si", 0.1728, 0.5934, 0.8036], ["O", 0.2633, 0.392, 0.0883], ["O", 0.5673, 0.4112, 0.1631], ["O", 0.3462, 0.6281, 0.4586], ["Y", 0.1192, 0.912, 0.7593], ["O", 0.9992, 0.2855, 0.4042], ["Y", 0.4022, 0.2074, 0.4629], ["Y", 0.7402, 0.9947, 0.2414], ["O", 0.5527, 0.7136, 0.3387], ["O", 0.8086, 0.1553, 0.332], ["O", 0.8872, 0.1492, 0.5546], ["O", 0.0946, 0.0889, 0.6776], ["O", 0.2814, 0.9401, 0.8828], ["O", 0.5026, 0.7983, 0.5976], ["O", 0.3631, 0.5368, 0.2253], ["O", 0.4159, 0.1456, 0.7775], ["Y", 0.4402, 0.4291, 0.0048], ["Si", 0.3792, 0.285, 0.7495], ["O", 0.5005, 0.361, 0.7396], ["O", 0.7704, 0.3193, 0.7276], ["O", 0.6646, 0.1545, 0.1318], ["Y", 0.6229, 0.6652, 0.8811], ["O", 0.3026, 0.3138, 0.8703], ["Si", 0.8672, 0.2342, 0.4398], ["Y", 0.6334, 0.1971, 0.7927], ["O", 0.2718, 0.8604, 0.6439], ["Y", 0.6349, 0.2705, 0.2979], ["O", 0.4953, 0.1324, 0.319], ["O", 0.0957, 0.1458, 0.9269], ["O", 0.9273, 0.5986, 0.3847], ["O", 0.2075, 0.065, 0.1418], ["Y", 0.7628, 0.9387, 0.9102], ["O", 0.2615, 0.3278, 0.3134], ["O", 0.6407, 0.0144, 0.7053], ["Y", 0.849, 0.2211, 0.0605], ["O", 0.5696, 0.9196, 0.2234], ["Y", 0.3883, 0.9971, 0.2076], ["O", 0.0286, 0.0054, 0.3667], ["O", 0.9445, 0.6054, 0.1253], ["O", 0.6977, 0.5902, 0.213], ["O", 0.1436, 0.5257, 0.2516], ["O", 0.47, 0.0329, 0.5515], ["Y", 0.3619, 0.6836, 0.6391], ["Y", 0.959, 0.4558, 0.2511], ["Y", 0.1804, 0.9386, 0.4752], ["Y", 0.5114, 0.8749, 0.4304], ["O", 0.8267, 0.8404, 0.3283], ["Si", 0.2555, 0.4401, 0.2249], ["O", 0.4295, 0.1323, 0.0743], ["O", 0.0183, 0.3464, 0.6974], ["O", 0.0267, 0.8632, 0.5899], ["O", 0.3052, 0.2922, 0.6278], ["Y", 0.1236, 0.2464, 0.5737], ["Y", 0.9815, 0.747, 0.255], ["O", 0.3097, 0.573, 0.8363], ["Y", 0.8856, 0.4556, 0.7928], ["O", 0.8019, 0.1277, 0.8837], ["O", 0.9268, 0.3279, 0.9246]]}, "structure_after_r2scan": {"lattice_angstrom": [[11.391, -0.077, -0.146], [-0.077, 11.358, 0.043], [-0.146, 0.043, 11.448]], "sites_fractional": [["O", 0.4666, 0.7756, 0.8294], ["O", 0.0753, 0.8087, 0.0983], ["O", 0.1148, 0.761, 0.3862], ["O", 0.0806, 0.5198, 0.8794], ["O", 0.6892, 0.792, 0.0153], ["O", 0.3663, 0.8051, 0.136], ["Y", 0.5588, 0.739, 0.1513], ["Y", 0.9432, 0.1835, 0.7685], ["Y", 0.7401, 0.6604, 0.3949], ["O", 0.5918, 0.0409, 0.943], ["Y", 0.2909, 0.1199, 0.9391], ["O", 0.2279, 0.131, 0.4462], ["O", 0.5734, 0.2718, 0.9627], ["Y", 0.0193, 0.6793, 0.5387], ["Y", 0.1133, 0.3434, 0.9712], ["O", 0.6178, 0.1934, 0.5816], ["Y", 0.3315, 0.7504, 0.9528], ["Y", 0.4791, 0.5285, 0.3848], ["O", 0.7253, 0.5679, 0.7272], ["O", 0.9322, 0.6541, 0.7483], ["Si", 0.6168, 0.0523, 0.5819], ["Y", 0.6527, 0.3926, 0.5916], ["Y", 0.9872, 0.7043, 0.9586], ["O", 0.6866, 0.9786, 0.4855], ["O", 0.1511, 0.73, 0.8569], ["O", 0.6756, 0.503, 0.9923], ["Y", 0.8913, 0.9631, 0.4795], ["O", 0.9658, 0.8989, 0.8895], ["O", 0.7457, 0.7869, 0.7826], ["O", 0.3324, 0.8897, 0.3637], ["Si", 0.8002, 0.69, 0.6991], ["O", 0.5191, 0.3503, 0.436], ["O", 0.8215, 0.7281, 0.5641], ["O", 0.4739, 0.6201, 0.0094], ["Y", 0.0497, 0.9906, 0.0455], ["O", 0.7751, 0.3384, 0.4439], ["Si", 0.6868, 0.476, 0.1308], ["O", 0.6347, 0.5515, 0.4965], ["O", 0.153, 0.6053, 0.6582], ["Si", 0.5651, 0.1463, 0.032], ["O", 0.8723, 0.0255, 0.0959], ["O", 0.7875, 0.3792, 0.1704], ["O", 0.0233, 0.2891, 0.1438], ["Y", 0.2743, 0.7092, 0.2942], ["Y", 0.4396, 0.9385, 0.7342], ["Y", 0.1258, 0.1788, 0.281], ["Si", 0.1704, 0.5971, 0.799], ["O", 0.2668, 0.3997, 0.0849], ["O", 0.5641, 0.4078, 0.1748], ["O", 0.34, 0.6278, 0.4606], ["Y", 0.1179, 0.9116, 0.7555], ["O", 0.9984, 0.2886, 0.3999], ["Y", 0.4084, 0.1992, 0.4757], ["Y", 0.743, 0.9914, 0.2317], ["O", 0.5497, 0.7085, 0.3399], ["O", 0.8079, 0.1447, 0.3394], ["O", 0.8986, 0.1521, 0.5548], ["O", 0.0986, 0.0902, 0.6832], ["O", 0.2808, 0.942, 0.8808], ["O", 0.5, 0.7946, 0.6017], ["O", 0.364, 0.544, 0.2286], ["O", 0.4173, 0.1452, 0.7778], ["Y", 0.4487, 0.4285, 0.0069], ["Si", 0.3828, 0.2853, 0.7506], ["O", 0.5062, 0.3583, 0.7365], ["O", 0.7765, 0.3153, 0.7256], ["O", 0.6647, 0.154, 0.1372], ["Y", 0.6199, 0.6641, 0.8834], ["O", 0.3118, 0.3157, 0.8713], ["Si", 0.8695, 0.2334, 0.4387], ["Y", 0.6362, 0.1977, 0.7954], ["O", 0.2693, 0.8617, 0.6431], ["Y", 0.6312, 0.2652, 0.304], ["O", 0.4913, 0.1291, 0.325], ["O", 0.097, 0.1506, 0.9264], ["O", 0.9264, 0.5969, 0.3783], ["O", 0.2087, 0.0692, 0.1411], ["Y", 0.7587, 0.9385, 0.9042], ["O", 0.2558, 0.3363, 0.309], ["O", 0.6428, 0.0111, 0.7166], ["Y", 0.8467, 0.2252, 0.0571], ["O", 0.5697, 0.9178, 0.2277], ["Y", 0.3887, 0.998, 0.2092], ["O", 0.0326, 0.0138, 0.3629], ["O", 0.9403, 0.6044, 0.1156], ["O", 0.6993, 0.5924, 0.2116], ["O", 0.1435, 0.5338, 0.2396], ["O", 0.4744, 0.0256, 0.5559], ["Y", 0.356, 0.6844, 0.6394], ["Y", 0.9609, 0.456, 0.2456], ["Y", 0.1823, 0.9387, 0.4713], ["Y", 0.5148, 0.8698, 0.4337], ["O", 0.8284, 0.8403, 0.3263], ["Si", 0.2552, 0.4475, 0.2196], ["O", 0.4315, 0.1328, 0.0738], ["O", 0.0244, 0.3432, 0.6982], ["O", 0.0258, 0.8679, 0.5826], ["O", 0.3053, 0.2918, 0.6298], ["Y", 0.1229, 0.2437, 0.5728], ["Y", 0.9769, 0.7443, 0.2474], ["O", 0.3096, 0.5804, 0.8232], ["Y", 0.8958, 0.4535, 0.7839], ["O", 0.8038, 0.1291, 0.8845], ["O", 0.9274, 0.3322, 0.9236]]}, "run_times": ["r²SCAN and HSE06 on the channel's crystal in our DFT code (8 atoms): 296 s on 16 vCPUs (Intel Xeon).", "melt, quench and vibrations of the glass with PET-MAD, 6 runs (104 atoms): 2,905 to 3,006 s each on 4 vCPUs (AMD EPYC).", "r²SCAN relaxation of the glass in our DFT code, 6 runs (104 atoms): 149 to 583 s each on 16 vCPUs (AMD EPYC, Intel Xeon).", "levels of the glass in our DFT code, once with HSE06 and twice with dielectric-dependent PBE0, 6 runs (104 atoms): 224 to 432 s each on 16 vCPUs (AMD EPYC, Intel Xeon).", "melt and quench of the insulator on the channel with PET-MAD, 10 runs (269 atoms): 813 to 1,860 s each on 16 vCPUs (AMD EPYC).", "r²SCAN relaxation of the stack in our DFT code, 10 runs (269 atoms): 345 to 575 s each on 16 vCPUs (AMD EPYC, Intel Xeon)."]}